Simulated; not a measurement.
{"formula": "TaV2", "space_group": "Fd-3m", "property": "relaxed structure and ground state", "method": {"name": "B3LYP", "program": "dft", "in_general": "The crystal is relaxed with density functional theory in a plane-wave PAW code, using B3LYP, a hybrid functional that was fitted to molecules, with a fifth of exact exchange, with spin. DFT starts from a learned potential's guess (PET-MAD or PET-OMat) where that lies near the starting structure, and from the starting structure too where the guess goes far. A few collinear magnetic orders are tried wherever a moment survives, and the relaxation keeps the starting symmetry unless such an order lowers it. All this is at 0 K, for perfectly ordered crystals, without zero-point energy, spin–orbit coupling, a Hubbard U or long-range dispersion forces. Here r²SCAN relaxes each crystal first and searches its magnetic orders. B3LYP then relaxes it again on a coarser k-mesh, and its energy is corrected to the usual mesh by the change that r²SCAN shows between the two. In HSE06, where we tested it, that leaves an error of about 2 meV per atom in an insulator, and up to 20 in a metal. Where both functionals give a crystal no moments and a gap of over 0.15 eV, and r²SCAN shows that the coarser mesh displaces its structure, that is corrected in the same way."}, "notes": ["B3LYP began from r²SCAN's result, and ran on a coarser k-mesh. Its energy is corrected to the usual mesh by the change that r²SCAN shows between the two, which in a metal leaves it uncertain by 5 to 20 meV per atom."], "structure": {"origin_choice": 2, "cell": {"a": 7.131}, "sites": [["Ta", "8a", 0.125, 0.125, 0.125], ["V", "16d", 0.5, 0.5, 0.5]], "relaxed_in": "B3LYP", "starting_structure": "a measured one from the Crystallography Open Database", "before_relaxation": {"space_group": "Fd-3m", "origin_choice": 2, "cell": {"a": 7.16}, "sites": [["Ta", "8a", 0.125, 0.125, 0.125], ["V", "16d", 0.5, 0.5, 0.5]]}}, "values": {"volume_Å3_per_atom": 15.11, "density_g_per_cm3": 10.36, "band_gap_eV": 0.0, "magnetic_order": "ferromagnetic", "net_spin_moment_μB_per_formula_unit": 0.29, "largest_atomic_spin_moment_μB": 0.07}, "measured": ["Measured at an unlisted temperature: a = 7.160 Å (Vestnik Moskovskogo Universiteta, Khimiya 11, 696, 1970; COD 1527465). The relaxed volume is 1.2% smaller."], "notes_on_the_results": {"notes": ["Relaxed TaV₂: space group Fd-3m, 6 atoms in the primitive cell, 15.11 Å³ per atom, 10.36 g/cm³", "Neighbours: Ta has 12 V at 2.96 Å and 4 Ta at 3.09 Å. V has 6 V at 2.52 Å and 6 Ta at 2.96 Å [icosahedron].", "Formation energy: −0.163 eV per atom, from bcc Ta (space group Im-3m) and bcc V (space group Im-3m).", "Magnetism: ferromagnetic, with a net moment of 0.29 μB per formula unit (μ₀M = 0.074 T). The moments within atomic spheres, whose radii are about 0.4 of each atom's shortest bond and so grow with it, are Ta 0.04, V 0.07 μB. r²SCAN gives smaller moments or none. These came from a start with parallel high spins in B3LYP, which ended 4 meV per atom below its run from r²SCAN's state, before any atom moved. Opposed spins of that size weren't tried, so they may lie lower.", "r²SCAN had relaxed the crystal to 14.91 Å³ per atom.", "Band gap (B3LYP): none, so it is a metal."]}, "run_times": {"this_calculation": ["r²SCAN single point, 17 runs: from 4 s (6 atoms, 5×5×5 k-mesh, spin-polarised) to 24 s (12 atoms, 256 k-points, spin-polarised, light settings) on 4 vCPUs, summing to 2.9 min.", "r²SCAN relaxation, 2 runs (6 atoms, 432 k-points, spin-polarised, 2 steps): 6 to 8 s each on 4 vCPUs (Intel Xeon).", "B3LYP single point, 3 runs (6 atoms, 5×5×5 k-mesh): from 33 s to 1.8 min (spin-polarised) on 16 vCPUs, summing to 4.0 min.", "B3LYP relaxation, 2 runs (6 atoms, 5×5×5 k-mesh, 4 steps): 1.8 min and 2.4 min (spin-polarised) on 16 vCPUs.", "Together these used 2.4 vCPU-hours."]}}